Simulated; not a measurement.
{"material": "amorphous Si₈₅Ca₁₅ oxide", "family": "silicate glasses and oxynitrides", "design": {"base": "Si", "second": "Ca", "second_percent": 15, "third": null, "third_percent": 0, "fourth": null, "fourth_percent": 0, "nitrogen": 0}, "nominal_atomic_percent": {"Ca": 5.26, "O": 64.91, "Si": 29.82}, "method": "One cell of this glass, which learned potentials quenched from the melt and DFT then relaxed. One cell's values scatter about the glass's. Springs kept the hot anions from pairing. So fast a quench leaves more disorder than a real glass has, and the composition may really crystallise or unmix. VASP then calculated the cells in r²SCAN+rVV10 at one k-point, without spin. A cell counts as relaxed if no force is over 0.15 eV/Å. A learned potential proposes how the ions follow a strain or a field, and directions in which it slides are pinned. That can leave one cell's modulus a fifth too high. The moduli are Voigt's averages, an upper bound. Neighbours are counted within 1.32 times the cation's usual distance to its three nearest anions, and their means are over the cations. The mean bond length averages each kind of bond's median. The formation energy is from the elements' crystals and molecules, whose runs had their own cutoff and k-meshes, with no correction. The electrons' responses are plain r²SCAN's. The spectrum is of independent electrons on a finer mesh, with the empty bands raised by HSE06's shift. Tauc's line is fitted where α is 30,000 to 200,000 per cm, and no gap is given where it ends well below the cells' lowest transitions. The index is at 633 nm, from ε∞ in a finite field, with that spectrum's dispersion.", "check_against_measurements": {"summary": "Against measurements on dense films and bulk glasses of oxides and oxynitrides, this method's mean error, and its root-mean-square error in a change, were: density 1% low and 5% (45 cases); Young's modulus 18% low and 21% (29 cases); index 1% high and 3% (34 cases); dielectric constant κ 3% low and 37% (76 cases); Tauc gap 13% low and 23% (31 cases, and 1 with no value). Over amorphous materials of all sorts, they were 1% high and 2% for 50 bond lengths, and 1% high and 13% for 53 coordination numbers. No formation energy or thermal conductivity was compared.", "properties": {"density": {"bar": "met", "least_change_taken_as_resolved": "12%"}, "Young's modulus": {"bar": "missed, with an error in a change of 21% (23% among films), against a bar of 11% and 64% for predicting no change", "least_change_taken_as_resolved": "26%"}, "refractive index": {"bar": "missed, with an error in a change of 4.1% among films, against a bar of 3.5% and 19% for predicting no change", "least_change_taken_as_resolved": "7%"}, "dielectric constant κ": {"bar": "missed, with an error in a change of 37% (45% among films), against a bar of 15% and 90% for predicting no change", "least_change_taken_as_resolved": "57%"}, "Tauc gap": {"bar": "missed, with an error in a change of 23%, against a bar of 9% and 39% for predicting no change", "least_change_taken_as_resolved": "26%"}, "mean bond length": {"bar": "missed, with an error in a change of 2.7% among films, against a bar of 2% and 22% for predicting no change", "least_change_taken_as_resolved": "4%"}, "mean coordination number": {"bar": "missed, with an error in a change of 13% (15% among films), against a bar of 10% and 69% for predicting no change", "least_change_taken_as_resolved": "17%"}}}, "atoms_in_the_cell": {"Ca": 5, "O": 65, "Si": 30}, "density_g_per_cm3": 2.419, "mean_coordination": 4.286, "mean_bond_length_angstrom": 1.791, "formation_energy_ev_per_atom": -3.03, "static_dielectric_constant": 5.348, "refractive_index": 1.518, "tauc_gap_ev": 7.005, "electronic_dielectric_constant": 2.277, "hse06_gap_between_levels_at_gamma_ev": 5.497, "failures": ["It gave no elastic constants. They came out unstable, which this method's noise can cause."], "structure_from_the_learned_potential": {"cubic_cell_side_angstrom": 11.296, "positions_angstrom": {"Ca": [[9.127, 7.796, 6.864], [7.869, 3.557, 6.685], [8.53, 3.703, 2.14], [10.403, 9.417, 10.695], [8.537, 0.039, 8.288]], "O": [[2.242, 1.448, 1.847], [5.68, 10.029, 4.278], [9.181, 1.126, 1.868], [8.863, 2.23, 8.623], [7.591, 8.723, 11.248], [7.705, 4.363, 9.482], [7.34, 10.565, 1.736], [2.194, 6.074, 5.707], [5.907, 9.249, 9.212], [8.491, 8.866, 8.847], [4.571, 4.387, 0.38], [3.395, 3.559, 5.841], [4.048, 2.508, 10.053], [5.211, 9.006, 1.033], [1.93, 7.335, 9.953], [1.258, 5.954, 2.128], [7.963, 0.083, 4.114], [2.075, 3.45, 0.322], [3.317, 9.582, 9.574], [2.818, 4.879, 9.666], [5.045, 0.072, 10.447], [1.134, 10.655, 6.443], [7.827, 8.82, 5.015], [3.96, 8.441, 3.24], [7.3, 8.076, 2.47], [8.76, 4.053, 4.288], [6.141, 4.585, 2.698], [11.087, 5.222, 4.271], [9.185, 6.358, 10.506], [0.056, 1.691, 0.357], [4.639, 11.102, 7.872], [0.33, 3.36, 2.3], [9.413, 0.125, 10.587], [2.213, 1.329, 5.119], [9.741, 9.989, 2.857], [0.777, 9.371, 8.735], [2.104, 4.258, 3.797], [0.749, 10.873, 3.783], [3.082, 10.145, 4.94], [9.992, 9.983, 7.11], [3.964, 11.048, 2.636], [0.313, 8.01, 6.508], [9.0, 2.728, 11.219], [7.007, 5.389, 0.489], [9.121, 6.815, 4.033], [4.809, 6.574, 1.584], [6.583, 6.552, 4.48], [0.996, 5.916, 8.002], [6.836, 10.845, 6.452], [4.294, 5.546, 4.304], [2.646, 7.951, 7.539], [0.644, 8.432, 2.91], [2.585, 7.971, 1.12], [0.285, 5.301, 10.477], [11.189, 7.453, 0.551], [9.95, 5.201, 1.431], [6.678, 2.133, 10.476], [4.099, 2.271, 3.54], [6.851, 6.846, 9.533], [6.201, 4.057, 5.41], [4.869, 1.712, 1.122], [0.291, 10.255, 1.065], [6.588, 1.741, 7.666], [4.778, 1.213, 5.747], [9.274, 5.604, 6.347]], "Si": [[1.119, 7.493, 1.687], [7.695, 5.727, 10.342], [1.763, 11.083, 5.025], [1.494, 5.809, 9.545], [9.537, 5.361, 4.772], [7.212, 8.435, 9.681], [6.813, 9.099, 1.317], [5.675, 0.687, 6.969], [9.784, 1.309, 0.29], [7.702, 7.546, 3.937], [3.629, 2.135, 5.098], [3.795, 1.317, 2.271], [5.853, 5.093, 4.303], [10.465, 5.977, 0.178], [8.595, 11.1, 2.632], [3.003, 4.88, 4.961], [5.589, 5.219, 1.298], [1.163, 2.472, 1.222], [4.162, 9.938, 3.785], [2.228, 8.586, 8.981], [8.056, 2.796, 9.856], [5.191, 1.631, 10.823], [4.096, 7.993, 1.704], [0.21, 9.57, 7.159], [1.54, 6.94, 6.86], [7.091, 10.294, 4.961], [3.37, 3.811, 10.749], [0.083, 9.95, 2.598], [4.717, 10.329, 9.273], [0.745, 4.735, 3.082]]}}, "structure_relaxed_by_dft": {"cubic_cell_side_angstrom": 11.266, "positions_angstrom": {"Ca": [[9.104, 7.784, 6.829], [7.857, 3.559, 6.678], [8.499, 3.684, 2.134], [10.354, 9.377, 10.671], [8.527, 0.028, 8.28]], "O": [[2.244, 1.428, 1.849], [5.659, 9.994, 4.317], [9.16, 1.134, 1.867], [8.862, 2.208, 8.583], [7.57, 8.696, 11.215], [7.681, 4.339, 9.422], [7.304, 10.557, 1.73], [2.19, 6.077, 5.672], [5.89, 9.209, 9.165], [8.491, 8.829, 8.827], [4.558, 4.362, 0.374], [3.386, 3.562, 5.833], [4.044, 2.484, 10.011], [5.186, 8.997, 1.016], [1.913, 7.308, 9.934], [1.259, 5.93, 2.107], [7.929, 0.105, 4.111], [2.073, 3.429, 0.311], [3.299, 9.561, 9.563], [2.815, 4.859, 9.619], [5.064, 0.056, 10.418], [1.131, 10.66, 6.449], [7.807, 8.808, 5.02], [3.962, 8.407, 3.237], [7.277, 8.066, 2.466], [8.725, 4.06, 4.268], [6.131, 4.57, 2.686], [11.067, 5.203, 4.262], [9.161, 6.322, 10.469], [0.067, 1.665, 0.342], [4.618, 11.074, 7.847], [0.329, 3.333, 2.289], [9.364, 0.119, 10.564], [2.218, 1.336, 5.085], [9.691, 9.955, 2.862], [0.753, 9.34, 8.714], [2.109, 4.243, 3.776], [0.724, 10.847, 3.786], [3.051, 10.1, 4.939], [9.948, 9.967, 7.063], [3.971, 11.016, 2.655], [0.31, 8.006, 6.477], [8.992, 2.733, 11.177], [6.992, 5.355, 0.473], [9.117, 6.819, 4.027], [4.805, 6.563, 1.56], [6.587, 6.523, 4.473], [0.984, 5.904, 7.971], [6.841, 10.86, 6.466], [4.295, 5.536, 4.29], [2.638, 7.934, 7.526], [0.621, 8.396, 2.922], [2.568, 7.965, 1.12], [0.282, 5.273, 10.453], [11.146, 7.434, 0.551], [9.923, 5.185, 1.446], [6.678, 2.13, 10.469], [4.113, 2.284, 3.525], [6.823, 6.819, 9.497], [6.182, 4.009, 5.388], [4.867, 1.699, 1.118], [0.272, 10.217, 1.07], [6.527, 1.793, 7.691], [4.777, 1.209, 5.722], [9.26, 5.594, 6.336]], "Si": [[1.106, 7.476, 1.686], [7.672, 5.696, 10.294], [1.75, 11.064, 5.017], [1.485, 5.783, 9.514], [9.521, 5.357, 4.757], [7.196, 8.405, 9.646], [6.785, 9.086, 1.308], [5.655, 0.717, 6.971], [9.76, 1.307, 0.287], [7.688, 7.539, 3.931], [3.636, 2.143, 5.08], [3.799, 1.31, 2.271], [5.85, 5.066, 4.291], [10.435, 5.954, 0.183], [8.56, 11.081, 2.629], [2.999, 4.874, 4.942], [5.574, 5.201, 1.285], [1.168, 2.447, 1.213], [4.151, 9.9, 3.8], [2.209, 8.565, 8.969], [8.042, 2.776, 9.812], [5.19, 1.615, 10.79], [4.081, 7.979, 1.693], [0.2, 9.565, 7.137], [1.533, 6.932, 6.831], [7.073, 10.286, 4.978], [3.364, 3.788, 10.702], [0.065, 9.915, 2.607], [4.703, 10.294, 9.245], [0.744, 4.714, 3.062]]}}, "run_times": ["melt and quench on the learned potential PET-MAD-S 1.6 (with VASP's single points, to correct its pressure), 6 runs (100 to 102 atoms): 6,552 to 7,205 s each on 4 vCPUs (AMD EPYC).", "r²SCAN+rVV10 relaxation in VASP, 6 runs (100 to 102 atoms): 308 to 708 s each on 16 vCPUs (AMD EPYC, Intel Xeon).", "r²SCAN response to a field in VASP, 4 runs (100 to 102 atoms): 1,698 to 2,013 s each on 16 vCPUs (AMD EPYC).", "r²SCAN response to a field in VASP (again, by damped steps, as the Born charges had missed their sum rule), 2 runs (100 atoms): 1,544 to 1,910 s each on 16 vCPUs (AMD EPYC).", "r²SCAN+rVV10 force constants in VASP, 4 runs (100 to 102 atoms): 508 to 646 s each on 16 vCPUs (AMD EPYC).", "r²SCAN+rVV10 elastic constants in VASP, with no result: 2,038 s on 16 vCPUs (AMD EPYC).", "HSE06 levels in VASP, 4 runs (100 to 102 atoms): 149 to 241 s each on 16 vCPUs (AMD EPYC).", "r²SCAN optical spectrum in VASP, 4 runs (100 to 102 atoms): 466 to 881 s each on 16 vCPUs (AMD EPYC).", "r²SCAN+rVV10 elastic constants in VASP, 5 runs (100 to 102 atoms): 724 to 1,412 s each on 16 vCPUs (AMD EPYC, Intel Xeon)."]}